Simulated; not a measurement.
{"formula": "C6H8N10S2Zn", "space_group": "P-1", "property": "Bader charges", "method": {"name": "r²SCAN+rVV10, with Bader's analysis of the density", "program": "our DFT code", "known_error": "In our tests on over 100 crystals, our DFT code's and VASP's mean charges of an element differed by 0.01 e in the median, and by about 0.3 e at most, in perchlorates, where our DFT code's match a calculation with all the electrons."}, "notes": ["Sites are numbered by element in the order of the structure's list, and are given only where an element's atoms differ by 0.05 e or more.", "A Bader charge is not an oxidation state: in a salt it's usually smaller, and in an alloy it also counts how the atoms share the space.", "Our own script averages the atoms' charges, and gives any maximum of the density on a bond between two like atoms of a non-metal or metalloid to those atoms.", "The remaining notes are on the crystal's structure and ground state.", "r²SCAN makes azides too stable beside N₂. So an azide can seem stable though the real one would release energy by giving off N₂.", "In a crystal of molecules, the gap in r²SCAN+rVV10 was typically 35 to 45% narrower than by G₀W₀ in our tests."], "values": {"mean_charges_e": {"Zn": 1.26, "C": 0.42, "N": -0.68, "H": 0.3, "S": 0.3}, "charges_of_unlike_sites_e": {"C1": 0.45, "C2": 1.04, "C3": 0.45, "C4": -0.23, "C5": -0.23, "C6": 1.05, "N1": -1.35, "N2": -1.31, "N3": -1.34, "N4": -0.46, "N5": -0.15, "N6": -0.22, "N7": -1.31, "N8": -0.38, "N9": -0.22, "N10": -0.06, "H1": 0.48, "H2": 0.08, "H3": 0.49, "H4": 0.08, "H5": 0.13, "H6": 0.15, "H7": 0.49, "H8": 0.49}, "mean_basin_volumes_Å3": {"Zn": 11.6, "C": 10.1, "N": 14.9, "H": 4.7, "S": 23.7}}, "structure": {"cell": {"a": 7.843, "b": 8.174, "c": 9.951, "alpha": 95.28, "beta": 99.31, "gamma": 98.97}, "sites": [["Zn", "2i", 0.2174, 0.2946, 0.2818], ["C", "2i", 0.0904, 0.6979, 0.9326], ["C", "2i", 0.1051, 0.9472, 0.8547], ["C", "2i", 0.1665, 0.6224, 0.4053], ["C", "2i", 0.1978, 0.7415, 0.5139], ["C", "2i", 0.2349, 0.7771, 0.0209], ["C", "2i", 0.2889, 0.4765, 0.5631], ["N", "2i", 0.0152, 0.7926, 0.8395], ["N", "2i", 0.0678, 0.0627, 0.7733], ["N", "2i", 0.2168, 0.4723, 0.4319], ["N", "2i", 0.2894, 0.1002, 0.3645], ["N", "2i", 0.3152, 0.3596, 0.9234], ["N", "2i", 0.3293, 0.3898, 0.0409], ["N", "2i", 0.346, 0.3485, 0.6186], ["N", "2i", 0.3468, 0.4264, 0.1615], ["N", "2i", 0.3989, 0.0234, 0.334], ["N", "2i", 0.4973, 0.0532, 0.6921], ["H", "2i", 0.0515, 0.9604, 0.2893], ["H", "2i", 0.0338, 0.5676, 0.9257], ["H", "2i", 0.1369, 0.1802, 0.7981], ["H", "2i", 0.1086, 0.6358, 0.3013], ["H", "2i", 0.175, 0.8685, 0.5186], ["H", "2i", 0.318, 0.7288, 0.0995], ["H", "2i", 0.3485, 0.2425, 0.5578], ["H", "2i", 0.4116, 0.3653, 0.7163], ["S", "2i", 0.2974, 0.6671, 0.6585], ["S", "2i", 0.2834, 0.9821, 0.9884]], "relaxed_in": "r²SCAN+rVV10", "starting_structure": "a measured one from the Crystallography Open Database"}, "ground_state": {"method": "r²SCAN+rVV10", "program": "our DFT code", "energy_above_hull_meV_per_atom": 295, "magnetic_order": "none"}, "notes_on_the_results": {"notes": ["The remaining notes are on the crystal's structure and ground state.", "Its volume ends 7% smaller than in the measured structure from which it began. The calculation leaves out thermal and zero-point expansion."]}, "run_times": {"this_property": ["Our DFT code, r²SCAN+rVV10 single point with Bader charges (54 atoms, 72 k-points): 26 s on 16 vCPUs (AMD EPYC)."]}}